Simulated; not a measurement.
{"formula": "CsCdF3", "space_group": "Pm-3m", "property": "spin–orbit splittings at the band edges", "method": {"name": "r²SCAN with spin–orbit coupling", "program": "dft", "known_error": "In our tests on 11 semiconductors with no atom heavier than tellurium, r²SCAN's split-off energies were typically 5% under the measured ones (in Carrier and Wei, arXiv:cond-mat/0403409), while its gaps are usually too narrow, and its spin splittings have had only one test against measurement (Sakano et al., arXiv:1205.3005)."}, "notes": ["The bands, and so the gap, were made self-consistent with spin–orbit coupling, with no atom moved.", "The crystal has an inversion, which with time reversal keeps every level twofold, so no band's spins are split.", "The remaining notes are on the crystal's structure and ground state.", "The gap of a halide in r²SCAN is typically 25 to 35% too narrow, by our tests."], "structure": {"cell": {"a": 4.476}, "sites": [["Cs", "1a", 0, 0, 0], ["Cd", "1b", 0.5, 0.5, 0.5], ["F", "3c", 0, 0.5, 0.5]], "relaxed_in": "r²SCAN", "starting_structure": "a calculated one from the Materials Project"}, "values": {"r²SCAN_gap_without_the_coupling_eV": 4.15, "r²SCAN_gap_with_the_coupling_eV": 4.14, "valence_top_at": "R", "conduction_bottom_at": "Γ", "valence_spin_splitting_meV": 0, "valence_spin_splitting_coefficient_α_eV_Å": 0, "conduction_spin_splitting_meV": 0, "conduction_spin_splitting_coefficient_α_eV_Å": 0}, "ground_state": {"method": "r²SCAN", "program": "dft", "energy_above_hull_meV_per_atom": 0, "magnetic_order": "none"}, "notes_on_the_results": {"notes": ["Without the coupling, neither edge is a threefold level that lies clear of the other bands, so no split-off energy is given."]}, "run_times": {"this_property": ["r²SCAN+SOC single point with band energies (5 atoms, 5×5×5 k-mesh, with a search for the band edges over many further k-points): 6 s on 16 vCPUs (AMD EPYC)."]}}